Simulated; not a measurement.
{"formula": "CsKNbF6", "space_group": "P-31c", "property": "effective masses", "method": {"name": "r²SCAN without spin–orbit coupling or phonons, as the bare bands' conductivity masses, averaged over each edge's carriers at 300 K", "program": "The DFT code and BoltzTraP2 26.3.1"}, "notes": ["A carrier's mass is the harmonic mean over directions.", "The distance to the next band is the least at one k-point, among the states within 0.1 eV of the edge.", "A density-of-states mass is that of one band with both spins which would hold as many carriers.", "The moments are held in their order, which a real crystal may have lost at 300 K. Another order, even of nearly the same energy, can halve or double a heavy mass.", "Values are capped at 50 mₑ. A heavier mass is only rough, and the interpolation's noise can make it far too light.", "Coordinates of k are in the reciprocal axes of the conventional cell.", "The remaining notes are on the crystal's structure and ground state.", "r²SCAN can choose the wrong magnetic order, or give one to a crystal that really has none."], "caution": "Some of these results are doubtful; see the notes after them.", "values": {"electron_mass_mₑ": "over 50", "electron_masses_by_direction_mₑ": {"in the ab plane": "over 50", "along c": "over 50"}, "electron_density_of_states_mass_mₑ": 34, "effective_density_of_conduction_states_at_300_K_per_cm3": 4.9e+21, "conduction_bottom_at": "M", "distance_to_the_next_conduction_band_of_its_spin_eV": 0.0, "distance_to_the_conduction_bottom_of_the_other_spin_eV": 0.43, "hole_mass_mₑ": "over 50", "hole_masses_by_direction_mₑ": {"in the ab plane": 44, "along c": "over 50"}, "hole_density_of_states_mass_mₑ": 23, "effective_density_of_valence_states_at_300_K_per_cm3": 2.7e+21, "valence_top_at": "near k = (0.33, 0.33, 0.04)", "distance_to_the_next_valence_band_of_its_spin_eV": 0.0, "distance_to_the_valence_top_of_the_other_spin_eV": "over 3"}, "structure": {"cell": {"a": 6.545, "c": 10.903}, "sites": [["Cs", "2b", 0, 0, 0], ["K", "2c", "1/3", "2/3", 0.25], ["Nb", "2d", "2/3", "1/3", 0.25], ["F", "12i", 0.0709, 0.4114, 0.6547]], "relaxed_in": "r²SCAN", "starting_structure": "a calculated one from the Alexandria database"}, "ground_state": {"method": "r²SCAN", "program": "dft", "energy_above_hull_meV_per_atom": 43, "magnetic_order": "ferromagnetic", "kind_of_order_is_decided_in_this_method": false}, "notes_on_the_results": {"notes": ["Electrons, whose edge lies at M: 290 mₑ in the ab plane and 320 along c, with a harmonic mean of 300. Their density-of-states mass, that of one band with both spins which would hold as many carriers as all their valleys do, is 33.5 mₑ. At the edge's own wavevector, the next band of its spin lies 0.01 eV higher. Among the states within 0.1 eV of the edge, that vertical distance falls to zero. The other spin's edge lies about 0.43 eV higher.", "The valence band comes within 0.02 eV of its top at M too.", "Holes, whose edge lies at a point near k = (0.33, 0.33, 0.04): 44.5 mₑ in the ab plane and 3000 along c, with a harmonic mean of 66. Their band comes within 0.02 eV of that edge at M, where the gap counts as direct. Their density-of-states mass, that of one band with both spins which would hold as many carriers as all their valleys do, is 22.5 mₑ. Two bands of one spin meet at the edge, to within 5 meV. The other spin's edge lies about 5.47 eV lower.", "The gap of these bands, 0.91 eV, is well under HSE06's, 2.44, so their edges may be other states than the real ones, or have other shapes.", "The interpolation failed our checks on a uniform k-mesh of 196 points, so these masses are from one of 384, with any finer points near the band edges.", "The remaining notes are on the crystal's structure and ground state.", "The magnetic order is undecided, since the lowest states are too close to rank with confidence.", "Without a U, the gap in r²SCAN of a compound with moments on an open d shell can be several times too narrow."], "on_the_method": {"known_error": "We have no test on magnets or on bands as narrow as its electrons' and holes', whose masses depend strongly on the functional, and whose real carriers often hop as small polarons."}}, "run_times": {"this_property": ["r²SCAN single point with band energies, 10 runs (18 atoms, 144 k-points, spin-polarised): from 8 s (bands at 1 k-point) to 94 s (bands at 320 k-points) on 16 vCPUs, summing to 5.7 min.", "BoltzTraP2, band interpolation and Boltzmann transport, 2 runs (18 atoms, 10 bands): 4 s (28 irreducible k-points) and 4 s (53 irreducible k-points) on 4 vCPUs (AMD EPYC).", "Together these used 92 vCPU-minutes."]}}